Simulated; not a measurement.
{"formula": "BaSnO3", "space_group": "Pm-3m", "property": "the electronic and static permittivities, Born charges and optical vibrations at Γ", "method": {"name": "the dielectric response, starting from the crystal as relaxed in r²SCANh", "program": "our DFT code", "run_in": "r²SCANh", "as_run": ["Our DFT code calculated the response to a field and the vibrations at Γ by perturbation theory in r²SCANh, for the relaxed crystal."], "by_quantity": ["birefringence: r²SCANh, of the electrons alone, at long wavelengths; in size", "refractive index: r²SCANh, of the electrons alone, at long wavelengths"], "in_general": "Perturbation theory gives the electronic permittivity and, except in most magnets, the Born charges. Where it can't take the ground state's functional, another stands in. Harmonic vibrations give the ions' part. Against measurements, r²SCAN's electronic permittivity was typically 5% off (HSE06's 2%), at worst 31% high or 66% low, and the top frequency 3%. Across 120 crystals, r²SCAN's static permittivity was typically 4% off below 20, and 21% above. Our DFT code gives the electrons' response and force constants. A repeat uses VASP. Our own scripts take slopes where runs give only forces or Berry phases, impose symmetry and sum rules, find the modes, and apply Gonze and Lee's formulas."}, "notes": ["Our DFT code calculated the response to a field and the vibrations at Γ by perturbation theory in r²SCANh, for the relaxed crystal."], "structure": {"cell": {"a": 4.118}, "sites": [["Ba", "1a", 0, 0, 0], ["Sn", "1b", 0.5, 0.5, 0.5], ["O", "3c", 0, 0.5, 0.5]], "relaxed_in": "r²SCANh", "starting_structure": "a measured one from the Crystallography Open Database"}, "values": {"electronic_permittivity": 4.1, "static_permittivity": 17.4, "refractive_index": 2.024, "birefringence": 0, "lowest_optical_vibration_at_Γ_in_cm⁻¹": 134, "highest_vibration_at_Γ_without_the_longitudinal_shift_in_cm⁻¹": 628, "highest_vibration_at_Γ_with_the_longitudinal_shift_in_cm⁻¹": 725}, "notes_on_the_results": {"notes": ["Electronic permittivity ε∞, with the ions held: 4.10. Well below the gap and above the vibrations, the mean gives a refractive index of 2.024.", "Born charges in e, as means over directions: Ba +2.73, Sn +4.45, O −2.39 (principal values −3.30, −1.94 and −1.94).", "Static permittivity, with the ions free and the cell held: 17.4. Of the 13.4 that the ions add to the mean, 7.87 comes from the vibration at 256 cm⁻¹ (kinetic energy 74% O and 26% Sn) and 4.55 from that at 134 cm⁻¹ (55% Ba, 30% Sn and 15% O). The polar vibrations' mean frequency, weighted by what each adds and taken over inverse squares, is 189 cm⁻¹.", "Optical vibrations at Γ, without the longitudinal shift, in cm⁻¹: 134* (×3), 239 (×3), 256* (×3), 628* (×3). Those marked * are infrared-active. The lowest one's kinetic energy is 55% Ba, 30% Sn and 15% O, and the highest one's 95% O. With the field that a long polar wave brings, the highest frequency in any direction is 725 cm⁻¹, and that vibration's kinetic energy is 90% O."]}, "run_times": {"this_calculation": ["Our DFT code, r²SCANh DFPT Γ-point phonons with their ground state (5 atoms, 256 k-points): 7.2 min on 16 vCPUs (Intel Xeon).", "Our DFT code, r²SCANh single point (5 atoms, 54 k-points): 17 s on 16 vCPUs (Intel Xeon).", "Our DFT code, r²SCANh DFPT permittivity and Born charges with their ground state, 2 runs (5 atoms): 12 s (54 k-points) and 77 s (256 k-points) on 16 vCPUs (Intel Xeon).", "Together these used 2.4 vCPU-hours."]}}